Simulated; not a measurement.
{"formula": "Sr2TiO(PO4)2", "space_group": "Cc", "property": "point defect", "of": {"defect": "Al on Ti's site"}, "method": {"name": "HSE06 supercell at one k-point, with the atoms held where r²SCAN left them after a search in PBEsol, and corrected for its size", "program": "VASP 6.6.1, with our DFT code for the band gap and the permittivities, and pydefect 0.10.1 for the correction", "known_error": "Only two deep acceptors' levels were checked, which were 0.06 and 0.13 eV deeper than measured; it binds localised holes less deeply than our study in r²SCAN, by up to 2 eV in the widest gaps."}, "notes": ["Charges from +3 to −1 were calculated, in a supercell of 84 atoms whose images lie 9.8 Å apart. There, at one mean-value k-point, away from Γ, VASP relaxed 15 defect structures with PBEsol, and then, with r²SCAN, the best at each charge that the defect held. A relaxation stops, often at its first step in the second functional, once it is predicted to gain under 4 meV more in the first or 8 meV in the second, and that gain is counted. One that runs out of steps may have up to 50 meV left. The size correction (after Kumagai and Oba) uses a static permittivity of 12 to 22 by axis.", "This Al has no valence electron left to give once the defect's charge is −1, so at +1 the further holes are on the host's atoms. Only the nearest neighbours are listed, so longer bonds may be left out.", "The remaining notes are on the crystal's structure and ground state.", "In a wide-gap oxide of Ti, V, Nb, Ta, Mo or W, the gap in r²SCAN is typically 0 to 15% below the measured edge of absorption, by our tests."], "caution": "Some of these results are doubtful; see the notes after them.", "values": {"host_band_gap_eV": 4.54, "stable_charges": [1, 0, -1], "further_charges_may_be_stable": true, "transition_levels": [{"charges": "+1/0", "above_valence_band_eV": 0.25, "below_conduction_band_eV": 4.28}, {"charges": "0/-1", "above_valence_band_eV": 1.4, "below_conduction_band_eV": 3.13}]}, "structure": {"cell": {"a": 7.376, "b": 15.866, "c": 6.767, "beta": 120.54}, "sites": [["Sr", "4a", -0.0018, 0.0444, -0.0021], ["Sr", "4a", 0, 0.3758, 0.5], ["Ti", "4a", 0.2342, 0.2474, 0.2357], ["P", "4a", -0.0007, 0.1626, 0.5003], ["P", "4a", -0.0006, 0.4236, 0.0001], ["O", "4a", 0.0017, 0.2075, 0.0037], ["O", "4a", 0.11, 0.1068, 0.7135], ["O", "4a", 0.1219, 0.3643, 0.214], ["O", "4a", 0.1563, 0.2224, 0.4769], ["O", "4a", 0.1628, 0.4769, 0.9858], ["O", "4a", 0.3371, 0.0233, 0.5168], ["O", "4a", 0.3433, 0.2771, 0.0221], ["O", "4a", 0.3774, 0.1349, 0.2853], ["O", "4a", 0.3889, 0.3935, 0.7876]], "relaxed_in": "r²SCAN", "starting_structure": "a calculated one from the Materials Project"}, "ground_state": {"method": "r²SCAN", "program": "our DFT code", "energy_above_hull_meV_per_atom": 0, "magnetic_order": "none"}, "notes_on_the_results": {"notes": ["VASP then ran HSE06 on three of the defect's structures and on the perfect cell, with the atoms held. Those are the states that were stable in r²SCAN or might become so, and the hybrid hasn't tested any other charge. The valence-band top is the perfect cell's highest level, moved by r²SCAN's step from its k-point to the true top, and the gap of 4.5 eV is HSE06's by our DFT code.", "As the Fermi level rises through the gap, the defect's charge goes from +1 to 0, then −1. (+1/0) lies 0.25 eV above the valence-band top and 4.28 eV below the conduction-band bottom. (0/−1) lies 1.40 eV above the valence-band top and 3.13 eV below the conduction-band bottom.", "Counting from the valence-band top, the study from r²SCAN's energies, in the same gap, has (0/−1) at 1.57 eV. That study's energy at a charge of 0 isn't plain r²SCAN's, whose self-interaction tends to spread a carrier. The trapped hole's energy is taken from its orbital, as calculated in the same structure without that carrier.", "At a charge of −1, it has 6 O at 1.85 to 1.99 Å, where Ti had 6 O at 1.75 to 2.03 Å. At a charge of 0, with one unpaired electron and 86% of the atoms' spin on one O, it has 6 O at 1.83 to 1.98 Å, where Ti had 6 O at 1.75 to 2.03 Å. At a charge of +1, it has 5 O at 1.74 to 1.97 Å, where Ti had 6 O at 1.75 to 2.03 Å (of which 1 O is now 2.42 Å away), and lies 0.4 Å off the site, and one O atom has moved 1.7 Å off its site, and two O have formed a bond of 1.49 Å.", "At a charge of +1, HSE06 leaves a force of 1.1 eV/Å, net of any in the perfect cell, on an atom, so that state might gain up to some tenths of an eV by relaxing. With self-interaction taken out, the study in r²SCAN traps a hole 1.57 eV from the valence-band top, at a charge of 0. Methods can differ by half an eV or more on such a carrier, even on one structure.", "No starting structure put a second hole into the first one's distortion, so a state with two may lie lower than any here, which would deepen its level or add one.", "In the study in r²SCAN, the last hole at a charge of +1 is bound hardly more deeply, if at all, than one that traps itself in the perfect crystal, which gains 0.93 eV with its self-interaction avoided. So it may belong or pass to the host, and that charge may not be stable. In such a compound of Ti, HSE06's gap may be too wide as well as too narrow, and the levels' depths err with it."]}, "run_times": {"this_property": ["Our DFT code, r²SCAN single point (28 atoms, 36 k-points): 34 s on 4 vCPUs (Intel Xeon).", "Our DFT code, r²SCAN single point (28 atoms, 120 k-points): 10 s on 16 vCPUs (AMD EPYC).", "Our DFT code, HSE06 single point with band energies (28 atoms, 20 k-points, bands at 1 k-point): 56 s on 16 vCPUs (AMD EPYC).", "Our DFT code, r²SCAN single point with band energies (28 atoms, 60 k-points, bands at 4 k-points): 17 s on 16 vCPUs (Intel Xeon).", "Our DFT code, r²SCAN DFPT Γ-point phonons, permittivity and Born charges with their ground state (28 atoms, 36 k-points, further k-points of its own for the field's response): 4.5 min on 16 vCPUs (Intel Xeon).", "pydefect, finite-size charge corrections, 23 runs: 2 to 6 s each on 4 vCPUs (AMD EPYC), summing to 72 s.", "Its runs, timed or not, include those on the perfect crystal, and the semilocal search for the defect's structures."]}}